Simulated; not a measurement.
{"material": "Pt(111) on Mg₂SiO₄(100) (olivine structure)", "family": "metal films on oxides and halides", "design": {"metal": "Pt(111)", "substrate": "Mg2SiO4(100)"}, "interface": "Pt(111) on Mg₂SiO₄(100) (olivine structure)", "metal_structure": "fcc", "model": "A clean film on a clean face, at 0 K. It is strained to a common cell with at least six of its atoms to a layer, and never to a smaller one or a multiple of that, even where the two lattices match, so it usually meets the face at many different sites. The work of adhesion is the work to part them, or twice the metal's surface energy if that is less. The contact angle follows from it by the Young–Dupré equation.", "method": "r²SCAN+rVV10 with PAW at 450 eV, in the DFT code. The learned potential PET-MAD searched for the face's reconstruction and the film's placing, and DFT relaxed the lowest that it found, with the ceramic's lower half held and the film's outer layers rigid. There is no dipole correction. Each material's crystal and surface energy, and an insulator's band edges, were calculated once beforehand, and aren't among this design's timed runs.", "check_against_measurements": {"summary": "The work of adhesion was compared with published wetting, mostly read at second hand (Harding 1970, Ogino 1973, Li 1992, Gladkikh 2015, and others). Nearly all is of liquid drops, whose works were divided by 0.78, the median ratio of the liquids' measured tensions to the calculated surface energies. On 46 pairs, changes were 0.73 J/m² off, against 0.84 for predicting none, but changes of substrate alone were no better than predicting none, and Fe, Co and Ni on silica came out about 1 J/m² too low. So the least change is supported only for a change of metal. A single contact angle, fitted to all pairs, does better, at 0.60. Pairs that reacted in the laboratory were left out, though some are allowed here, such as Ti on MgO. The angle was not scored, and the height and the barrier are unchecked. Three pairs that were found later, on Y₂O₃ and BaTiO₃, were missed by 0.4 to 0.6 J/m², and leave those figures nearly as they are. Only 16 of the listed crystals were compared, so the rest are unchecked, as are films of Sb, Bi and compounds.", "properties": {"work of adhesion": {"bar": "missed, with an error in a change of 0.73 J/m² where at most 0.45 was allowed, and 73% of signs right where 80% were needed", "least_change_taken_as_resolved": "0.8 J/m²"}}, "failed": {"a work of adhesion's change between two substrates": "an error in a change of 0.68 J/m², against a bar of 0.45 and 0.60 for predicting no change"}}, "work_of_adhesion_J_per_m2": 1.06, "work_to_part_J_per_m2": 1.06, "work_to_part_before_sides_relax_J_per_m2": 1.29, "work_to_part_by_PET_MAD_J_per_m2": 0.71, "given_back_as_sides_relax_J_per_m2": {"film": 0.1, "ceramic": 0.12}, "contact_angle_degrees": 120, "metal_surface_energy_J_per_m2": 2.1, "ceramic_surface_energy_mean_of_both_faces_J_per_m2": 1.37, "first_layer_above_highest_ceramic_atom_angstrom": 2.15, "first_layer_to_nearest_ceramic_atom": {"Pt–Mg": {"least_angstrom": 2.57, "mean_angstrom": 3.04, "film_atoms": 17, "film_atoms_near_the_least": 9, "near_means_within_angstrom": 0.35}, "Pt–O": {"least_angstrom": 2.29, "mean_angstrom": 2.95, "film_atoms": 17, "film_atoms_near_the_least": 6, "near_means_within_angstrom": 0.35}, "Pt–Si": {"least_angstrom": 3.26, "mean_angstrom": 3.81, "film_atoms": 17, "film_atoms_near_the_least": 8, "near_means_within_angstrom": 0.35}}, "in_the_top_angstrom_of_a_cell_of_the_bare_face": "1 Mg, 2 O and 1 Si", "area_angstrom2": 113.0, "film_principal_strains": [0.0509, -0.0522], "angle_as_laid_between_film_shortest_in_plane_bond_and_face_shortest_repeat_degrees": 29.2, "k_mesh": [5, 1, 1], "electron_barrier_with_HSE06_edges_eV": 4.12, "ceramic_HSE06_gap_on_its_mesh_eV": 6.75, "barrier_range_over_the_middle_atoms_eV": 0.62, "barrier_definition": "The bulk's HSE06 conduction edge, lined up on the electrostatic potential at the slab's middle atoms, less the slab's r²SCAN+rVV10 Fermi level. The range is the span of those atoms' line-ups. That span is between single sites of a thin, relaxed slab, and isn't the mean's error. In 173 test designs the innermost atoms alone moved the mean by at most about 0.25 eV.", "bulk_HSE06_and_r2SCAN_edges_seconds_on_16_CPUs": 66, "crystals": ["Mg₂SiO₄ is indexed in Pnma, with a = 10.146 Å, b = 5.956 Å, c = 4.743 Å, as DFT relaxed it. It started from the Crystallography Open Database's entry 9014297, which PET-MAD relaxed first."], "structure_relaxed_by_PET_MAD": {"cell_angstrom": [[0.0, 4.743, 0.0], [-23.823, 0.0, 0.0], [0.0, 0.0, 29.19]], "elements": ["Mg", "Mg", "Mg", "Mg", "O", "O", "O", "O", "O", "O", "O", "O", "Si", "Si", "Si", "Si", "O", "O", "O", "O", "O", "O", "O", "O", "Mg", "Mg", "Mg", "Mg", "Mg", "Mg", "Mg", "Mg", "O", "O", "O", "O", "O", "O", "O", "O", "Si", "Si", "Si", "Si", "O", "O", "O", "O", "O", "O", "O", "O", "Mg", "Mg", "Mg", "Mg", "Mg", "Mg", "Mg", "Mg", "O", "O", "O", "O", "O", "O", "O", "O", "Si", "Si", "Si", "Si", "O", "O", "O", "O", "O", "O", "O", "O", "Mg", "Mg", "Mg", "Mg", "Mg", "Mg", "Mg", "Mg", "O", "O", "O", "O", "O", "O", "O", "O", "Si", "Si", "Si", "Si", "O", "O", "O", "O", "O", "O", "O", "O", "Mg", "Mg", "Mg", "Mg", "Pt", "Pt", "Pt", "Pt", "Pt", "Pt", "Pt", "Pt", "Pt", "Pt", "Pt", "Pt", "Pt", "Pt", "Pt", "Pt", "Pt", "Pt", "Pt", "Pt", "Pt", "Pt", "Pt", "Pt", "Pt", "Pt", "Pt", "Pt", "Pt", "Pt", "Pt", "Pt", "Pt", "Pt", "Pt", "Pt", "Pt", "Pt", "Pt", "Pt", "Pt", "Pt", "Pt", "Pt", "Pt", "Pt", "Pt", "Pt", "Pt", "Pt", "Pt", "Pt", "Pt", "Pt", "Pt", "Pt", "Pt", "Pt", "Pt", "Pt", "Pt", "Pt", "Pt", "Pt", "Pt", "Pt", "Pt", "Pt"], "positions_angstrom": [[-1.492, 2.573, 5.5], [-7.447, 2.573, 5.5], [-13.403, 2.573, 5.5], [-19.359, 2.573, 5.5], [-3.137, 3.409, 5.678], [-9.093, 3.409, 5.678], [-15.049, 3.409, 5.678], [-21.004, 3.409, 5.678], [-5.801, 3.409, 5.678], [-11.757, 3.409, 5.678], [-17.712, 3.409, 5.678], [-23.668, 3.409, 5.678], [-4.469, 2.757, 6.356], [-10.425, 2.757, 6.356], [-16.38, 2.757, 6.356], [-22.336, 2.757, 6.356], [-4.469, 1.166, 6.511], [-10.424, 1.166, 6.511], [-16.38, 1.166, 6.511], [-22.336, 1.166, 6.511], [-1.491, 1.255, 6.859], [-7.447, 1.255, 6.859], [-13.402, 1.255, 6.859], [-19.358, 1.255, 6.859], [-23.775, 0.024, 7.341], [-5.908, 0.024, 7.341], [-11.864, 0.024, 7.341], [-17.819, 0.024, 7.341], [-3.03, 0.024, 7.342], [-8.986, 0.024, 7.342], [-14.941, 0.024, 7.342], [-20.897, 0.024, 7.342], [-4.469, 3.463, 7.875], [-10.424, 3.463, 7.875], [-16.38, 3.463, 7.875], [-22.336, 3.463, 7.875], [-1.491, 3.612, 8.245], [-7.446, 3.612, 8.245], [-13.402, 3.612, 8.245], [-19.358, 3.612, 8.245], [-1.49, 2.004, 8.363], [-7.446, 2.004, 8.363], [-13.402, 2.004, 8.363], [-19.358, 2.004, 8.363], [-2.788, 1.299, 9.05], [-8.743, 1.299, 9.05], [-14.699, 1.299, 9.05], [-20.655, 1.299, 9.05], [-0.193, 1.299, 9.05], [-6.149, 1.299, 9.05], [-12.104, 1.299, 9.05], [-18.06, 1.299, 9.05], [-4.467, 2.33, 9.618], [-10.422, 2.33, 9.618], [-16.378, 2.33, 9.618], [-22.334, 2.33, 9.618], [-1.495, 4.708, 10.237], [-7.444, 4.693, 10.229], [-13.397, 4.701, 10.22], [-19.36, 4.719, 10.235], [-3.163, 3.657, 10.751], [-9.11, 3.654, 10.745], [-15.097, 3.688, 10.732], [-21.056, 3.689, 10.743], [-5.756, 3.654, 10.744], [-11.698, 3.671, 10.735], [-17.684, 3.69, 10.744], [-23.646, 3.675, 10.751], [-4.464, 4.36, 11.452], [-10.403, 4.37, 11.447], [-16.385, 4.404, 11.439], [-22.352, 4.395, 11.447], [-4.456, 1.227, 11.523], [-10.395, 1.237, 11.516], [-16.39, 1.272, 11.51], [-22.355, 1.262, 11.52], [-1.488, 1.064, 11.983], [-7.444, 1.035, 11.964], [-13.397, 1.108, 11.88], [-19.361, 1.124, 11.923], [-0.03, 2.384, 12.501], [-5.972, 2.333, 12.487], [-11.934, 2.386, 12.459], [-17.904, 2.426, 12.478], [-2.948, 2.362, 12.489], [-8.896, 2.348, 12.484], [-14.86, 2.406, 12.458], [-20.823, 2.416, 12.471], [-4.459, 3.609, 12.938], [-10.401, 3.625, 12.938], [-16.385, 3.678, 12.939], [-22.351, 3.664, 12.944], [-1.496, 3.499, 13.338], [-7.425, 3.454, 13.311], [-13.392, 3.535, 13.248], [-19.372, 3.565, 13.291], [-1.492, 0.346, 13.495], [-7.422, 0.301, 13.47], [-13.392, 0.383, 13.39], [-19.369, 0.412, 13.439], [-2.846, 0.988, 14.161], [-8.762, 0.935, 14.167], [-14.74, 1.04, 14.04], [-20.729, 1.068, 14.076], [-0.155, 1.018, 14.17], [-6.064, 0.949, 14.11], [-12.036, 1.023, 14.039], [-18.036, 1.081, 14.118], [-4.45, -0.031, 14.516], [-10.442, 0.042, 14.484], [-16.372, 0.149, 14.456], [-22.311, 0.078, 14.495], [-2.928, 5.8, 16.723], [-1.641, 8.233, 16.744], [-0.174, 6.005, 16.695], [-5.822, 5.46, 16.776], [-4.483, 7.914, 16.773], [-8.587, 5.234, 16.738], [-7.235, 7.695, 16.757], [-11.566, 4.8, 16.878], [-10.031, 7.432, 16.777], [-14.304, 4.554, 16.801], [-12.832, 7.093, 16.771], [-17.142, 8.958, 16.857], [-15.601, 6.841, 16.793], [-19.886, 8.742, 16.771], [-18.4, 6.53, 16.72], [-22.708, 8.424, 16.812], [-21.15, 6.313, 16.758], [-3.335, 7.053, 19.115], [-1.951, 4.818, 19.105], [-0.547, 7.325, 19.094], [-6.139, 6.807, 19.129], [-4.748, 4.563, 19.112], [-8.94, 6.511, 19.122], [-7.554, 4.289, 19.097], [-11.74, 6.238, 19.148], [-10.344, 8.74, 19.141], [-14.559, 5.924, 19.143], [-13.172, 8.435, 19.13], [-17.368, 5.652, 19.143], [-15.969, 8.151, 19.158], [-20.174, 5.351, 19.131], [-18.778, 7.856, 19.104], [-22.975, 5.104, 19.116], [-21.568, 7.588, 19.139], [-3.594, 8.459, 21.424], [-2.193, 6.227, 21.424], [-0.792, 3.995, 21.424], [-6.397, 8.18, 21.424], [-4.996, 5.948, 21.424], [-9.2, 7.901, 21.424], [-7.798, 5.669, 21.424], [-12.002, 7.622, 21.424], [-10.601, 5.39, 21.424], [-14.805, 7.343, 21.424], [-13.404, 5.111, 21.424], [-17.608, 7.064, 21.424], [-16.206, 4.832, 21.424], [-20.411, 6.785, 21.424], [-19.009, 4.553, 21.424], [-23.213, 6.506, 21.424], [-21.812, 4.274, 21.424], [-3.594, 5.297, 23.69], [-2.193, 7.808, 23.69], [-0.792, 5.576, 23.69], [-6.397, 5.018, 23.69], [-4.996, 7.529, 23.69], [-9.2, 4.739, 23.69], [-7.798, 7.25, 23.69], [-12.002, 4.46, 23.69], [-10.601, 6.971, 23.69], [-14.805, 4.181, 23.69], [-13.404, 6.692, 23.69], [-17.608, 8.645, 23.69], [-16.206, 6.413, 23.69], [-20.41, 8.366, 23.69], [-19.009, 6.134, 23.69], [-23.213, 8.087, 23.69], [-21.812, 5.855, 23.69]]}, "structure_relaxed_by_DFT": {"cell_angstrom": [[0.0, 4.743, 0.0], [-23.823, 0.0, 0.0], [0.0, 0.0, 29.19]], "elements": ["Mg", "Mg", "Mg", "Mg", "O", "O", "O", "O", "O", "O", "O", "O", "Si", "Si", "Si", "Si", "O", "O", "O", "O", "O", "O", "O", "O", "Mg", "Mg", "Mg", "Mg", "Mg", "Mg", "Mg", "Mg", "O", "O", "O", "O", "O", "O", "O", "O", "Si", "Si", "Si", "Si", "O", "O", "O", "O", "O", "O", "O", "O", "Mg", "Mg", "Mg", "Mg", "Mg", "Mg", "Mg", "Mg", "O", "O", "O", "O", "O", "O", "O", "O", "Si", "Si", "Si", "Si", "O", "O", "O", "O", "O", "O", "O", "O", "Mg", "Mg", "Mg", "Mg", "Mg", "Mg", "Mg", "Mg", "O", "O", "O", "O", "O", "O", "O", "O", "Si", "Si", "Si", "Si", "O", "O", "O", "O", "O", "O", "O", "O", "Mg", "Mg", "Mg", "Mg", "Pt", "Pt", "Pt", "Pt", "Pt", "Pt", "Pt", "Pt", "Pt", "Pt", "Pt", "Pt", "Pt", "Pt", "Pt", "Pt", "Pt", "Pt", "Pt", "Pt", "Pt", "Pt", "Pt", "Pt", "Pt", "Pt", "Pt", "Pt", "Pt", "Pt", "Pt", "Pt", "Pt", "Pt", "Pt", "Pt", "Pt", "Pt", "Pt", "Pt", "Pt", "Pt", "Pt", "Pt", "Pt", "Pt", "Pt", "Pt", "Pt", "Pt", "Pt", "Pt", "Pt", "Pt", "Pt", "Pt", "Pt", "Pt", "Pt", "Pt", "Pt", "Pt", "Pt", "Pt", "Pt", "Pt", "Pt", "Pt"], "positions_angstrom": [[-1.492, 2.573, 5.5], [-7.447, 2.573, 5.5], [-13.403, 2.573, 5.5], [-19.359, 2.573, 5.5], [-3.137, 3.409, 5.678], [-9.093, 3.409, 5.678], [-15.049, 3.409, 5.678], [-21.004, 3.409, 5.678], [-5.801, 3.409, 5.678], [-11.757, 3.409, 5.678], [-17.712, 3.409, 5.678], [-23.668, 3.409, 5.678], [-4.469, 2.757, 6.356], [-10.425, 2.757, 6.356], [-16.38, 2.757, 6.356], [-22.336, 2.757, 6.356], [-4.469, 1.166, 6.511], [-10.424, 1.166, 6.511], [-16.38, 1.166, 6.511], [-22.336, 1.166, 6.511], [-1.491, 1.255, 6.859], [-7.447, 1.255, 6.859], [-13.402, 1.255, 6.859], [-19.358, 1.255, 6.859], [-23.775, 0.024, 7.341], [-5.908, 0.024, 7.341], [-11.864, 0.024, 7.341], [-17.819, 0.024, 7.341], [-3.03, 0.024, 7.342], [-8.986, 0.024, 7.342], [-14.941, 0.024, 7.342], [-20.897, 0.024, 7.342], [-4.469, 3.463, 7.875], [-10.424, 3.463, 7.875], [-16.38, 3.463, 7.875], [-22.336, 3.463, 7.875], [-1.491, 3.612, 8.245], [-7.446, 3.612, 8.245], [-13.402, 3.612, 8.245], [-19.358, 3.612, 8.245], [-1.49, 2.004, 8.363], [-7.446, 2.004, 8.363], [-13.402, 2.004, 8.363], [-19.358, 2.004, 8.363], [-2.788, 1.299, 9.05], [-8.743, 1.299, 9.05], [-14.699, 1.299, 9.05], [-20.655, 1.299, 9.05], [-0.193, 1.299, 9.05], [-6.149, 1.299, 9.05], [-12.104, 1.299, 9.05], [-18.06, 1.299, 9.05], [-4.467, 2.33, 9.618], [-10.422, 2.33, 9.618], [-16.378, 2.33, 9.618], [-22.334, 2.33, 9.618], [-1.5, 4.699, 10.184], [-7.445, 4.683, 10.19], [-13.404, 4.702, 10.18], [-19.368, 4.726, 10.195], [-3.166, 3.648, 10.753], [-9.094, 3.648, 10.762], [-15.116, 3.705, 10.74], [-21.059, 3.699, 10.75], [-5.776, 3.638, 10.758], [-11.694, 3.677, 10.742], [-17.713, 3.704, 10.759], [-23.661, 3.679, 10.751], [-4.474, 4.338, 11.443], [-10.395, 4.365, 11.446], [-16.409, 4.42, 11.434], [-22.366, 4.402, 11.429], [-4.468, 1.204, 11.545], [-10.381, 1.231, 11.543], [-16.421, 1.287, 11.526], [-22.365, 1.268, 11.528], [-1.488, 1.051, 11.984], [-7.458, 0.982, 12.032], [-13.413, 1.12, 11.854], [-19.379, 1.138, 11.949], [-0.043, 2.391, 12.465], [-5.973, 2.296, 12.484], [-11.951, 2.396, 12.426], [-17.932, 2.46, 12.46], [-2.947, 2.351, 12.458], [-8.891, 2.342, 12.46], [-14.874, 2.429, 12.426], [-20.839, 2.441, 12.449], [-4.464, 3.568, 12.921], [-10.394, 3.61, 12.936], [-16.414, 3.695, 12.939], [-22.372, 3.664, 12.926], [-1.507, 3.488, 13.34], [-7.417, 3.387, 13.349], [-13.405, 3.551, 13.23], [-19.404, 3.593, 13.32], [-1.494, 0.334, 13.486], [-7.413, 0.231, 13.518], [-13.416, 0.4, 13.361], [-19.408, 0.44, 13.46], [-2.847, 0.982, 14.158], [-8.737, 0.83, 14.286], [-14.764, 1.067, 14.001], [-20.772, 1.111, 14.089], [-0.172, 1.019, 14.181], [-6.054, 0.88, 14.168], [-12.061, 1.045, 14.009], [-18.091, 1.136, 14.166], [-4.408, -0.104, 14.478], [-10.499, 0.018, 14.464], [-16.396, 0.181, 14.424], [-22.327, 0.053, 14.458], [-2.914, 5.783, 16.562], [-1.652, 8.194, 16.606], [-0.168, 5.943, 16.54], [-5.808, 5.481, 16.594], [-4.502, 7.894, 16.663], [-8.571, 5.272, 16.553], [-7.266, 7.7, 16.611], [-11.68, 4.74, 16.779], [-10.045, 7.447, 16.641], [-14.402, 4.435, 16.684], [-12.821, 7.069, 16.623], [-17.187, 8.818, 16.738], [-15.563, 6.769, 16.643], [-19.898, 8.643, 16.626], [-18.376, 6.412, 16.522], [-22.732, 8.341, 16.698], [-21.125, 6.235, 16.582], [-3.306, 7.042, 18.941], [-1.944, 4.796, 18.934], [-0.525, 7.299, 18.929], [-6.115, 6.8, 18.951], [-4.738, 4.559, 18.932], [-8.906, 6.513, 18.938], [-7.536, 4.291, 18.91], [-11.703, 6.229, 18.975], [-10.315, 8.739, 18.97], [-14.543, 5.886, 18.979], [-13.164, 8.398, 18.988], [-17.362, 5.607, 18.952], [-15.96, 8.104, 18.997], [-20.167, 5.305, 18.952], [-18.77, 7.803, 18.935], [-22.968, 5.072, 18.939], [-21.541, 7.55, 18.958], [-3.542, 8.456, 21.224], [-2.14, 6.224, 21.224], [-0.739, 3.992, 21.224], [-6.344, 8.177, 21.224], [-4.943, 5.945, 21.224], [-9.147, 7.898, 21.224], [-7.746, 5.666, 21.224], [-11.95, 7.619, 21.224], [-10.548, 5.387, 21.224], [-14.752, 7.34, 21.224], [-13.351, 5.108, 21.224], [-17.555, 7.061, 21.224], [-16.154, 4.828, 21.224], [-20.358, 6.782, 21.224], [-18.956, 4.55, 21.224], [-23.16, 6.503, 21.224], [-21.759, 4.27, 21.224], [-3.542, 5.294, 23.491], [-2.14, 7.805, 23.491], [-0.739, 5.573, 23.491], [-6.344, 5.014, 23.491], [-4.943, 7.526, 23.491], [-9.147, 4.736, 23.491], [-7.746, 7.247, 23.491], [-11.95, 4.456, 23.491], [-10.548, 6.968, 23.491], [-14.752, 4.178, 23.491], [-13.351, 6.689, 23.491], [-17.555, 8.642, 23.491], [-16.154, 6.41, 23.491], [-20.358, 8.363, 23.491], [-18.956, 6.131, 23.491], [-23.16, 8.084, 23.491], [-21.759, 5.852, 23.491]]}, "run_times": ["search of a film's placings with PET-MAD (180 atoms): 111 s on 16 vCPUs (Intel Xeon).", "r²SCAN+rVV10 relaxation of a slab, 5 runs (68 to 180 atoms): 107 to 1,054 s each on 16 vCPUs (AMD EPYC).", "r²SCAN+rVV10 levels of a slab (180 atoms): 109 s on 16 vCPUs (AMD EPYC)."]}